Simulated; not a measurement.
{"formula": "La2MoO6", "space_group": "P2_1/c", "property": "barrier to an ion's migration", "of": {"ion": "La", "charge": 3, "mechanism": "vacancy", "path": "the easiest"}, "method": {"name": "HSE06 in a supercell, on paths from nudged elastic bands in the learned potential PET-MAD", "program": "The DFT code, with UPET 0.3.1 and ASE 3.30 for the paths", "known_error": "In our tests on 21 barriers of charged defects in insulators, nearly all of them vacancies, HSE06 missed the measured one by 0.16 eV on average and was too low in 17, where r²SCAN missed by 0.13 eV; none of those had a charge of over 2, for which supercells err more."}, "notes": ["The barrier is the least energy, above the lowest form of one isolated vacancy, at which the hops that were found join into an endless path. The energy to make the vacancy, its binding to other defects, and zero-point motion are left out.", "The supercell has 72 atoms and repeats every 11.1 Å, with the crystal's lattice held. The vacancy is made by removing La³⁺, against a uniform background charge, so no polaron goes with it. A real vacancy may take a lower charge than that. The lattice is r²SCAN's, and HSE06's own could give another barrier. The potential has no notion of charge, so its own energies may be those of another charge.", "The potential's own figures and the size corrections come from structures that the learned potential PET-MAD relaxed and DFT didn't. The potential was trained on r²SCAN, and has no notion of charge.", "Each energy has its own size correction, for the strain between the defect and its periodic copies, which the potential finds in a cell of 288 atoms. By a sum over point charges, the charge's interaction with its copies makes the barrier too high by about 0.9 eV divided by the static permittivity, which wasn't calculated.", "HSE06 samples the supercell's whole zone with one special k-point.", "The search follows a limited number of forms and hops, and can miss a lower path.", "Fixed settings of the search for hops, unless a run says otherwise: BFGS relaxes the defect's forms to 0.015 eV/Å or for 150 steps, whichever comes first. Each hop is first relaxed halfway along, in up to 5 of the roomiest ways past the atoms in between. Only hops that may bear on a barrier, and a few more, get a band, by one of those ways. Another way gets one only if its middle lies below that band's top, so a lower way can be missed. A band starts with 5 to 9 images between its ends, and has springs of 1 eV/Å² and the improved tangent. FIRE moves it to 0.3 eV/Å or for 25 steps, and then, with its top image climbing and looser limits for the others, to 0.04 eV/Å or for 80 steps. A band that passes a resting place is split there. A top image that hasn't settled is then moved on its own, by BFGS. A hop is given up if its ends relax to other places, if over 0.12 eV/Å is left on its top image, or if an atom jumps over 2.2 Å between images. In a larger cell BFGS relaxes each form and saddle to 0.01 eV/Å or for 110 steps, with a saddle kept from moving along its unstable mode, or along its band if none is found. It counts as lost there if its fastest atom's distance to one of its 4 nearest neighbours changes by over 0.3 Å. Any band still running 120 minutes into the search is stopped, and so is any relaxation at 180 minutes.", "Fixed settings of the denser bands in PET-MAD: up to 12 hops that still have no saddle, and may decide the easiest path or the barrier that was asked for, get such bands from two starts, and keep the lower. Those have 7 to 35 images between their ends, whatever number the run has set, and springs of 5 eV/Å². FIRE moves them whole for up to 250 steps, and only then do their top images climb, by BFGS. They are given up 220 minutes into the search, and in this potential the search's other two limits on time are 180 minutes longer than usual.", "Fixed settings of DFT's correction of a hop: it takes up to 10 quasi-Newton steps, which start from the potential's force constants and move no atom over 0.2 Å. They end once the next is predicted to change the energy by under 0.02 eV, or 0.06 after the last that is allowed, and that change is added. A saddle whose first forces reach 0.15 eV/Å (rms) is also tested by a step off it, if any step is left. HSE06 takes its own such steps after the semilocal functional's, from that one's geometry and force constants wherever it has settled the cell.", "The remaining notes are on the crystal's structure and ground state.", "The gap in r²SCAN is typically 20 to 30% too narrow, by our tests."], "caution": "The crystal's structure or ground state is in some doubt; see the notes after the results.", "structure": {"cell": {"a": 5.565, "b": 6.258, "c": 9.153, "beta": 122.11}, "sites": [["La", "4e", 0.2842, 0.0862, 0.7507], ["Mo", "2a", 0, 0, 0], ["O", "4e", 0.094, 0.059, 0.2286], ["O", "4e", 0.2082, 0.7357, 0.0747], ["O", "4e", 0.3372, 0.1481, 0.0482]], "relaxed_in": "r²SCAN", "starting_structure": "a calculated one from the Materials Project"}, "values": {"barrier_eV": 1.33, "path_crosses_the_crystal": "in the (1 0 −2) plane", "hops_calculated_in_DFT": [{"between": "two La sites", "length_Å": 3.95, "saddle_above_the_lowest_form_eV": 1.33}, {"between": "two La sites", "length_Å": 4.44, "saddle_above_the_lowest_form_eV": 1.56}], "neighbours_of_the_moving_ion": {"at_the_limiting_saddle": "5 O at 2.19 to 2.45 Å", "nearest_other_atom_there": "O at 3.28 Å", "nearest_O_there_had_they_not_moved": "1.57 to 3.08 Å", "nearest_O_when_it_is_on_its_lattice_site": "7 at 2.39 to 2.64 Å"}, "size_correction_in_the_barrier_eV": 0.02, "by_the_learned_potential_alone": {"barrier_eV": 1.35, "energies_along_the_limiting_hop_without_size_correction_eV": [0.0, 0.18, 0.63, 1.08, 1.33, 1.04, 0.91, 0.99, 0.76, 0.27, 0.04], "limiting_hop_bows_by_Å": 1.6}}, "ground_state": {"method": "r²SCAN", "program": "dft", "energy_above_hull_meV_per_atom": 92, "magnetic_order": "none"}, "notes_on_the_results": {"notes": ["The path that was followed crosses the crystal along b. With other hops, which only the potential followed here and puts no higher than the limiting one, a path crosses the crystal in the (1 0 −2) plane.", "In the potential, and before any correction for the cell's size, the limiting hop has a resting place on the way, 0.42 eV below the saddle.", "For comparison, r²SCAN by the DFT code puts the limiting saddle 1.43 eV above the same form of the vacancy, with the same correction for the cell's size, where HSE06 has 1.33.", "On the vacancy as r²SCAN had relaxed it, HSE06 found forces of 0.41 eV/Å (rms), and took 1 step, which moved atoms by up to 0.07 Å. On the saddle as r²SCAN had relaxed it, HSE06 found forces of 0.42 eV/Å (rms), and took 1 step, which moved atoms by up to 0.11 Å.", "Of 7 candidate hops, the potential has a finished band for 5. With no correction for the cell's size, it has the limiting hop's top at 1.33 eV. The lowest hops that this calculation left to the potential are one of 4.10 Å, with its top at 0.74 eV; one of 5.01 Å in the bc plane, at 2.25 eV; one of 5.57 Å along a, at 2.75 eV. Those with no finished band include one of 5.39 Å, whose roughly relaxed middle lies at 1.91 eV.", "HSE06's barrier was sought only for the easiest path. In the semilocal functional, the easiest path takes 1.43 eV, and joining hops into one network in all three directions takes 1.70 eV, by a calculation that rests partly on structures which only the potential relaxed.", "In the supercell the potential has 1.33 eV for the saddle that limits its own easiest path, and on the same structures, with no atom moved, a second potential, PET-OMat, has 1.22 eV.", "The remaining notes are on the crystal's structure and ground state.", "The crystal lies 92 meV per atom above another structure of this formula, one from the Materials Project in space group I4_1/acd."]}, "run_times": {"this_property": ["HSE06 single point, 9 runs: from 11 s (18 atoms, 24 k-points) to 1.7 min (71 atoms, 1 k-point, charged cell) on 16 vCPUs, summing to 6.8 min.", "r²SCAN single point, 9 runs: from 9 s (18 atoms, 24 k-points) to 46 s (71 atoms, 1 k-point, charged cell) on 4 vCPUs (Intel Xeon), summing to 5.0 min.", "The learned potential PET-MAD, relaxations and nudged elastic bands for a vacancy's hops, then single points of the smaller cell in PET-OMat (71 atoms, at least 5 paths, minima and saddles relaxed again with 287 atoms): 31 min on 16 vCPUs (AMD EPYC).", "The learned potential PET-MAD, finite-difference Hessian to precondition DFT's steps, 3 runs (71 atoms): 56 to 68 s each on 4 vCPUs (AMD EPYC), summing to 3.1 min.", "Together these used 11 vCPU-hours."]}}